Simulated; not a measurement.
{"formula": "Sr6AsP2N", "space_group": "P2_1/c", "property": "lattice thermal conductivity", "of": {"temperature_K": 300}, "method": {"name": "harmonic phonons by finite displacements in r²SCAN+rVV10", "program": "Our DFT code for the forces and phonopy 4.13 for the interpolation, with our own scripts for the force constants and sums", "known_error": "In our tests of r²SCAN, 11 of 136 crystals with a measured structure had an imaginary mode, and in 7 crystals whose lowest mode was at 20i to 73i cm⁻¹, VASP's lay within 9 cm⁻¹ of it."}, "notes": ["Wavevectors q are in the reciprocal axes of the conventional cell.", "The remaining notes are on the crystal's structure and ground state.", "The gap in r²SCAN+rVV10 is typically 20 to 30% too narrow, by our tests."], "caution": "Some of these results are doubtful; see the notes after them.", "values": {"conductivity_W_per_m_K": null}, "structure": {"cell": {"a": 7.272, "b": 7.76, "c": 12.716, "beta": 124.73}, "sites": [["Sr", "4e", 0.138, 0.0638, 0.269], ["Sr", "4e", 0.2705, 0.6736, 0.0619], ["Sr", "4e", 0.4021, 0.2073, 0.0714], ["As", "2a", 0, 0, 0], ["P", "4e", 0.2716, 0.0737, 0.7481], ["N", "2d", 0.5, 0, 0.5]], "relaxed_in": "r²SCAN+rVV10", "starting_structure": "a calculated one from the Alexandria database"}, "ground_state": {"method": "r²SCAN+rVV10", "program": "our DFT code", "energy_above_hull_meV_per_atom": 73, "magnetic_order": "none"}, "notes_on_the_results": {"notes": ["No conductivity was calculated, since the Boltzmann equation needs every phonon to be real.", "There are imaginary modes at 1 of the 8 wavevectors that were calculated. The lowest calculated mode is 29i cm⁻¹ at q = (1/2, 0, 0). It has 71% of its kinetic energy on Sr and 21% on As. As moves furthest. So the crystal would distort at 0 K, unless zero-point motion prevents it. Heat can make such a structure stable, which harmonic phonons can't show."]}, "run_times": {"this_property": ["Our DFT code, r²SCAN+rVV10 single point, 145 runs: from 25 s (20 atoms, 64 k-points) to 2.8 min (40 atoms, 32 k-points) on 16 vCPUs, summing to 3.2 h.", "Our DFT code, r²SCAN DFPT permittivity and Born charges with their ground state (20 atoms, 36 k-points, further k-points of its own for the field's response): 2.4 min on 16 vCPUs (Intel Xeon).", "phonopy, phonon spectrum and thermal properties from given force constants (20 atoms): 3 s on 4 vCPUs (AMD EPYC).", "phonopy, phonon density of states from given force constants (20 atoms): 1 s on 4 vCPUs (AMD EPYC).", "Together these used 52 vCPU-hours."]}}